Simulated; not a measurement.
{"formula": "CsPbF3", "space_group": "Pm-3m", "property": "electric field gradients and quadrupole couplings", "method": {"name": "r²SCAN", "program": "dft", "known_error": "In our tests on 74 crystals, 83 quadrupole couplings of various elements lay typically 10% from the measured ones, and within 25% four times in five, though small ones can be far off."}, "notes": ["The gradients are for atoms at rest. Vzz is the tensor's principal value of largest size.", "Spin–orbit coupling is left out, which can move the gradients at and beside Pb. In our tests it moved some heavy elements' by next to nothing, and Bi's in Bi₂Se₃ by over half.", "The remaining notes are on the crystal's structure and ground state.", "A real form can lie above another if it is made at high pressure or temperature. DFT can also misrank two forms, as r²SCAN puts rutile above anatase, and hcp Co above bcc.", "Without spin–orbit coupling, the gap in r²SCAN of a halide of Tl or Pb is typically about 10% too narrow.", "With spin–orbit coupling a gap in r²SCAN is usually too narrow, so it needn't be nearer the real one than the gap without."], "caution": "The crystal's structure or ground state is in some doubt; see the notes after the results.", "values": {"sites": {"Cs": {"Vzz_1e21_V_per_m2": 0.0}, "Pb": {"Vzz_1e21_V_per_m2": 0.0}, "F": {"Vzz_1e21_V_per_m2": 3.78, "asymmetry": 0.0, "Vzz_axis": "along ⟨100⟩ (towards a neighbouring Pb)"}}}, "structure": {"cell": {"a": 4.832}, "sites": [["Cs", "1a", 0, 0, 0], ["Pb", "1b", 0.5, 0.5, 0.5], ["F", "3c", 0, 0.5, 0.5]], "relaxed_in": "r²SCAN", "starting_structure": "a measured one from the Crystallography Open Database"}, "ground_state": {"method": "r²SCAN", "program": "dft", "energy_above_hull_meV_per_atom": 13, "magnetic_order": "none"}, "notes_on_the_results": {"notes": ["Among the atoms of F, Vzz lies along 3 different directions.", "By Löwdin's projections, F's p orbital along the axis of Vzz holds 1.81 electrons, and the two across it 1.91 each on average. These counts move charge from anions to cations, so they compare only between sites with like neighbours, and to about 0.03 electron. In our tests an imbalance of under 0.2 electron followed the gradient poorly.", "The remaining notes are on the crystal's structure and ground state.", "The crystal lies 13 meV per atom above another structure of this formula, one built by analogy with a form of CsSnF₃, in space group Pnma."]}, "run_times": {"this_property": ["r²SCAN single point with electric field gradients (5 atoms, 500 k-points): 6 s on 4 vCPUs (AMD EPYC).", "r²SCAN single point (5 atoms, 500 k-points): 4 s on 4 vCPUs (AMD EPYC).", "Together these used 40 vCPU-seconds."]}}